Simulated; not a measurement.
{"formula": "MnNi2Pd9", "space_group": "P4/mmm", "property": "magnetic ground state among collinear orders", "method": {"name": "r²SCAN", "program": "dft", "known_error": "On metals of V to Ni other than oxides and halides in our tests, it told rightly whether a magnet has a net moment or is an antiferromagnet in 82 of 96, made strong magnets' net moments 14% too large on average, and gave moments to 13 of 22 that have no magnetic order. Its competing phases and elements may have used any of our builds. Put on one zero, their energies agreed within 0.13 meV per atom in nine of ten, but about one magnetic run in fifty ended in another state."}, "notes": ["The moments are spins alone, and a site's is that within a sphere whose radius is about 0.4 of its atom's shortest bond.", "A label such as Pd1 counts that element's sites, in the structure's order.", "Moments that are too large can reverse the polarisation's sign, as they do in iron.", "In our tests r²SCAN made most magnetic metals' net moments too large, a few by over half. A weak moment can be several times too large, and even a large one may not be real."], "caution": "Some of these results are doubtful; see the notes after them.", "values": {"magnetic_order": "ferromagnetic", "kind_of_order_is_decided_in_this_method": true, "net_moment_μB_per_formula_unit": 9.36, "magnetisation_T": 0.64, "site_moments_μB": {"Mn": 4.15, "Ni": 1.08, "Pd1": 0.33, "Pd2": 0.42, "Pd3": 0.39, "Pd4": 0.34}, "spin_polarisation_at_fermi_level_percent": -67, "list_of_orders": [{"order": "parallel spins", "energy_meV_per_magnetic_atom": 0}, {"order": "spins opposed in none of the Mn–Mn pairs at 3.85 Å and half at 11.59 Å", "energy_meV_per_magnetic_atom": 18.8}, {"order": "spins opposed in none of the Mn–Mn pairs at 3.85 Å and all at 11.59 Å", "energy_meV_per_magnetic_atom": 41}, {"order": "parallel spins on Mn with Ni opposed", "energy_meV_per_magnetic_atom": 46}, {"order": "spins opposed in all of the Mn–Mn pairs at 3.85 Å and none at 11.59 Å", "energy_meV_per_magnetic_atom": 63}]}, "structure": {"cell": {"a": 3.845, "c": 11.587}, "sites": [["Mn", "1a", 0, 0, 0], ["Ni", "2g", 0, 0, 0.3382], ["Pd", "1c", 0.5, 0.5, 0], ["Pd", "2e", 0, 0.5, 0.5], ["Pd", "2h", 0.5, 0.5, 0.3354], ["Pd", "4i", 0, 0.5, 0.1711]], "relaxed_in": "r²SCAN", "starting_structure": "a calculated one from the Alexandria database"}, "ground_state": {"method": "r²SCAN", "program": "dft", "energy_above_hull_meV_per_atom": 39}, "notes_on_the_results": {"notes": ["By their coarse meshes of k-points, the list's energies can be several meV off.", "The polarisation is averaged over about 0.1 eV, and is negative since it favours the minority spin.", "This is the lowest state found from eight collinear starts. The list's distances and energies, per Mn or Ni atom, are from rougher runs with fewer k-points, on the structure relaxed from parallel spins. With the two compared states relaxed and with the full k-points, the best other state of short period (spins opposed in none of the pairs at 3.85 Å and all at 11.59 Å) lies 40 meV per Mn or Ni atom higher. An order that turns over less often, as with two layers up and two down, or unevenly, as with one spin in four, lies closer to parallel spins, at +18.4 meV per Mn or Ni atom with the full k-points, but isn't counted as the best other state. The list leaves out further states, from +60 up."]}}